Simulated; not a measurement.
{"material": "amorphous Al₀.₈La₀.₂O₁.₅ on 4H-SiC", "family": "amorphous insulators on GaN and silicon carbide", "design": {"channel": "4H-SiC", "host": "Al", "guest": "La", "share": 0.2, "nitrogen": 0}, "what": "one periodic stack of amorphous Al₀.₈La₀.₂O₁.₅ and 4H-SiC(0001), with two interfaces", "formula": "Al35La9C120H24O78Si120", "method": "Quenched from the melt with the learned potential PET-MAD, and partly relaxed in r²SCAN with the channel's inner planes held. The barriers use this stack's line-up, HSE06 edges for the channel, and dielectric-dependent PBE0 edges for the vibrating glass. The channel is two mirrored halves, whose backs are capped with hydrogen and face each other across a gap.", "check_against_measurements": {"summary": "Barriers for holes were compared with 18 photoemission values from three groups, mostly of simple oxides on GaN. A change of insulator within one group's values was 0.63 eV off, against 1.03 eV for predicting no change, but among the metal oxides alone it was hardly better than predicting no change. Barriers for electrons failed the same check (1.6 eV off, no better than no change), and oxynitrides, the interface's own dipole and the other properties are unchecked.", "properties": {"barrier for holes": {"bar": "missed, with an error in a change of 0.63 eV, where 0.5 was allowed and predicting no change gives 1.03", "least_change_taken_as_resolved": "0.65 eV"}}, "failed": {"barrier for electrons": "an error in a change of 1.63 eV, against a bar of 0.50 and 1.60 for predicting no change"}}, "known_limit": "Against 12 measured cases on GaN and SiC, ten of this method's conduction edges were within about 0.8 eV, as often high as low. MgO's was about 3 eV too low, and that of an oxide of Al and Ti 1.5 eV too high. So a change in the barrier for electrons between insulators was no better than predicting none.", "caveats": ["By our own rule, a cell is partly crystallised if its cations' strongest Bragg peak is over half a perfect crystal's. Glassy ones have 0.15 to 0.4 of it, and some lie between.", "The hybrid's gaps of these glasses can miss those of real films by about 2 eV either way. Silica's is 9.9 eV against a measured 8.9 (Afanas'ev and Stesmans, 2000), and MgO's barriers on GaN are 2.3 eV for holes and 0.1 for electrons, against a measured 1.2 and 2.8 (Supardan and colleagues, 2019)."], "against_photoemission": "This very pair wasn't compared. In the check's Al₂O₃ on 4H-SiC, the insulator's conduction edge over the channel's valence edge is 0.82 eV below one group's measured value, and the barrier for holes is 0.71 eV above one group's measured value. This design may miss by another amount.", "quench_ps": 13.8, "partly_crystallised": false, "strongest_bragg_peak_of_the_cations": 0.203, "barriers_ev": {"electrons": 0.822, "holes": 2.765}, "r2scan_gap_at_one_k_point_ev": 2.948, "largest_force_left_ev_angstrom": 0.052, "structure_from_learned_potential": {"lattice_angstrom": [[9.228, 5.328, 0.0], [-9.228, 5.328, 0.0], [0.0, 0.0, 45.807]], "sites_fractional": [["Si", 0.0025, 0.5021, 0.5979], ["Si", 0.1727, 0.8409, 0.5971], ["Si", 0.0042, 0.0031, 0.5981], ["Si", 0.1705, 0.3426, 0.5981], ["Si", 0.3367, 0.6738, 0.5974], ["Si", 0.3347, 0.1775, 0.5992], ["Si", 0.5028, 0.5074, 0.5995], ["Si", 0.6708, 0.8437, 0.6011], ["Si", 0.5016, 0.0052, 0.5981], ["Si", 0.668, 0.3414, 0.5981], ["Si", 0.8459, 0.6752, 0.5997], ["Si", 0.8373, 0.1721, 0.5987], ["C", 0.1693, 0.6708, 0.5845], ["C", 0.3376, 0.0094, 0.5848], ["C", 0.1678, 0.1734, 0.5847], ["C", 0.3376, 0.5075, 0.5844], ["C", 0.5033, 0.8388, 0.5847], ["C", 0.5017, 0.3404, 0.585], ["C", 0.6738, 0.6746, 0.5877], ["C", 0.8366, 0.0047, 0.5853], ["C", 0.6692, 0.1721, 0.5856], ["C", 0.8368, 0.5055, 0.5843], ["C", 0.0052, 0.8383, 0.5841], ["C", 0.0023, 0.3366, 0.5845], ["Si", 0.1669, 0.6671, 0.5431], ["Si", 0.3341, 0.002, 0.5434], ["Si", 0.1667, 0.1678, 0.5434], ["Si", 0.3341, 0.5012, 0.5432], ["Si", 0.5007, 0.834, 0.5434], ["Si", 0.5, 0.3346, 0.5436], ["Si", 0.6681, 0.6682, 0.5445], ["Si", 0.8336, 0.0006, 0.5438], ["Si", 0.667, 0.1675, 0.5436], ["Si", 0.8337, 0.5011, 0.5433], ["Si", 0.0004, 0.8336, 0.5431], ["Si", 0.0001, 0.3333, 0.5432], ["C", 0.1667, 0.5, 0.5297], ["C", 0.3333, 0.8333, 0.5297], ["C", 0.1667, 1.0, 0.5297], ["C", 0.3333, 0.3333, 0.5297], ["C", 0.5, 0.6667, 0.5297], ["C", 0.5, 0.1667, 0.5297], ["C", 0.6667, 0.5, 0.5297], ["C", 0.8333, 0.8333, 0.5297], ["C", 0.6667, 1.0, 0.5297], ["C", 0.8333, 0.3333, 0.5297], ["C", 0.0, 0.6667, 0.5297], ["C", 0.0, 0.1667, 0.5297], ["Si", 0.1667, 0.5, 0.4883], ["Si", 0.3333, 0.8333, 0.4883], ["Si", 0.1667, 1.0, 0.4883], ["Si", 0.3333, 0.3333, 0.4883], ["Si", 0.5, 0.6667, 0.4883], ["Si", 0.5, 0.1667, 0.4883], ["Si", 0.6667, 0.5, 0.4883], ["Si", 0.8333, 0.8333, 0.4883], ["Si", 0.6667, 1.0, 0.4883], ["Si", 0.8333, 0.3333, 0.4883], ["Si", 0.0, 0.6667, 0.4883], ["Si", 0.0, 0.1667, 0.4883], ["C", 0.1667, 0.6667, 0.4746], ["C", 0.3333, 0.0, 0.4746], ["C", 0.1667, 0.1667, 0.4746], ["C", 0.3333, 0.5, 0.4746], ["C", 0.5, 0.8333, 0.4746], ["C", 0.5, 0.3333, 0.4746], ["C", 0.6667, 0.6667, 0.4746], ["C", 0.8333, 0.0, 0.4746], ["C", 0.6667, 0.1667, 0.4746], ["C", 0.8333, 0.5, 0.4746], ["C", 0.0, 0.8333, 0.4746], ["C", 0.0, 0.3333, 0.4746], ["Si", 0.1667, 0.6667, 0.4333], ["Si", 0.3333, 0.0, 0.4333], ["Si", 0.1667, 0.1667, 0.4333], ["Si", 0.3333, 0.5, 0.4333], ["Si", 0.5, 0.8333, 0.4333], ["Si", 0.5, 0.3333, 0.4333], ["Si", 0.6667, 0.6667, 0.4333], ["Si", 0.8333, 0.0, 0.4333], ["Si", 0.6667, 0.1667, 0.4333], ["Si", 0.8333, 0.5, 0.4333], ["Si", 0.0, 0.8333, 0.4333], ["Si", 0.0, 0.3333, 0.4333], ["C", 1.0, 0.5, 0.4197], ["C", 0.1667, 0.8333, 0.4197], ["C", 0.0, 0.0, 0.4197], ["C", 0.1667, 0.3333, 0.4197], ["C", 0.3333, 0.6667, 0.4197], ["C", 0.3333, 0.1667, 0.4197], ["C", 0.5, 0.5, 0.4197], ["C", 0.6667, 0.8333, 0.4197], ["C", 0.5, 1.0, 0.4197], ["C", 0.6667, 0.3333, 0.4197], ["C", 0.8333, 0.6667, 0.4197], ["C", 0.8333, 0.1667, 0.4197], ["Si", 1.0, 0.5, 0.3784], ["Si", 0.1667, 0.8333, 0.3784], ["Si", 0.0, 0.0, 0.3784], ["Si", 0.1667, 0.3333, 0.3784], ["Si", 0.3333, 0.6667, 0.3784], ["Si", 0.3333, 0.1667, 0.3784], ["Si", 0.5, 0.5, 0.3784], ["Si", 0.6667, 0.8333, 0.3784], ["Si", 0.5, 1.0, 0.3784], ["Si", 0.6667, 0.3333, 0.3784], ["Si", 0.8333, 0.6667, 0.3784], ["Si", 0.8333, 0.1667, 0.3784], ["C", 0.1667, 0.6667, 0.3646], ["C", 0.3333, 0.0, 0.3646], ["C", 0.1667, 0.1667, 0.3646], ["C", 0.3333, 0.5, 0.3646], ["C", 0.5, 0.8333, 0.3646], ["C", 0.5, 0.3333, 0.3646], ["C", 0.6667, 0.6667, 0.3646], ["C", 0.8333, 0.0, 0.3646], ["C", 0.6667, 0.1667, 0.3646], ["C", 0.8333, 0.5, 0.3646], ["C", 0.0, 0.8333, 0.3646], ["C", 0.0, 0.3333, 0.3646], ["H", 0.1667, 0.6667, 0.3413], ["H", 0.3333, 0.0, 0.3413], ["H", 0.1667, 0.1667, 0.3413], ["H", 0.3333, 0.5, 0.3413], ["H", 0.5, 0.8333, 0.3413], ["H", 0.5, 0.3333, 0.3413], ["H", 0.6667, 0.6667, 0.3413], ["H", 0.8333, 0.0, 0.3413], ["H", 0.6667, 0.1667, 0.3413], ["H", 0.8333, 0.5, 0.3413], ["H", 0.0, 0.8333, 0.3413], ["H", 0.0, 0.3333, 0.3413], ["Si", 0.9986, 0.5023, 0.001], ["Si", 0.1642, 0.8318, 0.0015], ["Si", 0.0021, 0.0006, 0.999], ["Si", 0.1712, 0.3334, 0.0006], ["Si", 0.3305, 0.6664, 0.9999], ["Si", 0.3336, 0.1665, 0.9999], ["Si", 0.5002, 0.5078, 0.9993], ["Si", 0.6666, 0.8345, 0.0005], ["Si", 0.5011, 0.0003, 0.0001], ["Si", 0.6665, 0.333, 0.999], ["Si", 0.8311, 0.6685, 0.999], ["Si", 0.8348, 0.1713, 0.0002], ["C", 0.1655, 0.6668, 0.0141], ["C", 0.3343, 1.0, 0.0137], ["C", 0.1672, 0.1655, 0.0139], ["C", 0.3341, 0.5026, 0.0143], ["C", 0.499, 0.8331, 0.0134], ["C", 0.5003, 0.3367, 0.0117], ["C", 0.6671, 0.6695, 0.0139], ["C", 0.8349, 0.0032, 0.0125], ["C", 0.6669, 0.1678, 0.014], ["C", 0.8308, 0.501, 0.0134], ["C", 0.9977, 0.8332, 0.0138], ["C", 0.0015, 0.335, 0.0132], ["Si", 0.1664, 0.6666, 0.0553], ["Si", 0.3337, 0.0001, 0.055], ["Si", 0.1668, 0.1662, 0.055], ["Si", 0.3338, 0.5006, 0.0551], ["Si", 0.4997, 0.833, 0.0549], ["Si", 0.5001, 0.3341, 0.0542], ["Si", 0.6667, 0.6671, 0.055], ["Si", 0.8339, 0.0007, 0.0546], ["Si", 0.6668, 0.167, 0.0551], ["Si", 0.8325, 0.5003, 0.0548], ["Si", 0.9992, 0.8332, 0.0549], ["Si", 0.0, 0.3334, 0.0549], ["C", 0.1667, 0.5, 0.0686], ["C", 0.3333, 0.8333, 0.0686], ["C", 0.1667, 1.0, 0.0686], ["C", 0.3333, 0.3333, 0.0686], ["C", 0.5, 0.6667, 0.0686], ["C", 0.5, 0.1667, 0.0686], ["C", 0.6667, 0.5, 0.0686], ["C", 0.8333, 0.8333, 0.0686], ["C", 0.6667, 1.0, 0.0686], ["C", 0.8333, 0.3333, 0.0686], ["C", 0.0, 0.6667, 0.0686], ["C", 0.0, 0.1667, 0.0686], ["Si", 0.1667, 0.5, 0.1099], ["Si", 0.3333, 0.8333, 0.1099], ["Si", 0.1667, 1.0, 0.1099], ["Si", 0.3333, 0.3333, 0.1099], ["Si", 0.5, 0.6667, 0.1099], ["Si", 0.5, 0.1667, 0.1099], ["Si", 0.6667, 0.5, 0.1099], ["Si", 0.8333, 0.8333, 0.1099], ["Si", 0.6667, 1.0, 0.1099], ["Si", 0.8333, 0.3333, 0.1099], ["Si", 0.0, 0.6667, 0.1099], ["Si", 0.0, 0.1667, 0.1099], ["C", 0.1667, 0.6667, 0.1237], ["C", 0.3333, 0.0, 0.1237], ["C", 0.1667, 0.1667, 0.1237], ["C", 0.3333, 0.5, 0.1237], ["C", 0.5, 0.8333, 0.1237], ["C", 0.5, 0.3333, 0.1237], ["C", 0.6667, 0.6667, 0.1237], ["C", 0.8333, 0.0, 0.1237], ["C", 0.6667, 0.1667, 0.1237], ["C", 0.8333, 0.5, 0.1237], ["C", 0.0, 0.8333, 0.1237], ["C", 0.0, 0.3333, 0.1237], ["Si", 0.1667, 0.6667, 0.1649], ["Si", 0.3333, 0.0, 0.1649], ["Si", 0.1667, 0.1667, 0.1649], ["Si", 0.3333, 0.5, 0.1649], ["Si", 0.5, 0.8333, 0.1649], ["Si", 0.5, 0.3333, 0.1649], ["Si", 0.6667, 0.6667, 0.1649], ["Si", 0.8333, 0.0, 0.1649], ["Si", 0.6667, 0.1667, 0.1649], ["Si", 0.8333, 0.5, 0.1649], ["Si", 0.0, 0.8333, 0.1649], ["Si", 0.0, 0.3333, 0.1649], ["C", 1.0, 0.5, 0.1785], ["C", 0.1667, 0.8333, 0.1785], ["C", 0.0, 0.0, 0.1785], ["C", 0.1667, 0.3333, 0.1785], ["C", 0.3333, 0.6667, 0.1785], ["C", 0.3333, 0.1667, 0.1785], ["C", 0.5, 0.5, 0.1785], ["C", 0.6667, 0.8333, 0.1785], ["C", 0.5, 1.0, 0.1785], ["C", 0.6667, 0.3333, 0.1785], ["C", 0.8333, 0.6667, 0.1785], ["C", 0.8333, 0.1667, 0.1785], ["Si", 1.0, 0.5, 0.2199], ["Si", 0.1667, 0.8333, 0.2199], ["Si", 0.0, 0.0, 0.2199], ["Si", 0.1667, 0.3333, 0.2199], ["Si", 0.3333, 0.6667, 0.2199], ["Si", 0.3333, 0.1667, 0.2199], ["Si", 0.5, 0.5, 0.2199], ["Si", 0.6667, 0.8333, 0.2199], ["Si", 0.5, 1.0, 0.2199], ["Si", 0.6667, 0.3333, 0.2199], ["Si", 0.8333, 0.6667, 0.2199], ["Si", 0.8333, 0.1667, 0.2199], ["C", 0.1667, 0.6667, 0.2336], ["C", 0.3333, 0.0, 0.2336], ["C", 0.1667, 0.1667, 0.2336], ["C", 0.3333, 0.5, 0.2336], ["C", 0.5, 0.8333, 0.2336], ["C", 0.5, 0.3333, 0.2336], ["C", 0.6667, 0.6667, 0.2336], ["C", 0.8333, 0.0, 0.2336], ["C", 0.6667, 0.1667, 0.2336], ["C", 0.8333, 0.5, 0.2336], ["C", 0.0, 0.8333, 0.2336], ["C", 0.0, 0.3333, 0.2336], ["H", 0.1667, 0.6667, 0.257], ["H", 0.3333, 0.0, 0.257], ["H", 0.1667, 0.1667, 0.257], ["H", 0.3333, 0.5, 0.257], ["H", 0.5, 0.8333, 0.257], ["H", 0.5, 0.3333, 0.257], ["H", 0.6667, 0.6667, 0.257], ["H", 0.8333, 0.0, 0.257], ["H", 0.6667, 0.1667, 0.257], ["H", 0.8333, 0.5, 0.257], ["H", 0.0, 0.8333, 0.257], ["H", 0.0, 0.3333, 0.257], ["O", 0.1895, 0.8457, 0.6327], ["Al", 0.6516, 0.9986, 0.6573], ["O", 0.1708, 0.9068, 0.7864], ["O", 0.4307, 0.8815, 0.7795], ["O", 0.9851, 0.1394, 0.8168], ["O", 0.3752, 0.5239, 0.9121], ["O", 0.4301, 0.4165, 0.7352], ["O", 0.6751, 0.3648, 0.6337], ["O", 0.3338, 0.9409, 0.7296], ["O", 0.7154, 0.7811, 0.9114], ["O", 0.2235, 0.2645, 0.7775], ["O", 0.4674, 0.3961, 0.8203], ["O", 0.7776, 0.8335, 0.8594], ["Al", 0.338, 0.7535, 0.8459], ["La", 0.2398, 0.3948, 0.8169], ["Al", 0.9174, 0.9986, 0.8439], ["O", 0.8453, 0.4199, 0.9119], ["O", 0.6695, 0.8683, 0.6362], ["Al", 0.9966, 0.401, 0.7714], ["O", 0.2278, 0.6277, 0.8727], ["O", 0.3743, 0.2637, 0.8936], ["Al", 0.2762, 0.4958, 0.9455], ["O", 0.6753, 0.3214, 0.963], ["O", 0.4966, 0.9911, 0.6344], ["Al", 0.3358, 0.8294, 0.655], ["Al", 0.3372, 0.9744, 0.7677], ["Al", 0.0704, 0.8229, 0.6652], ["La", 0.5172, 0.2136, 0.8278], ["O", 0.8805, 0.675, 0.6358], ["O", 0.2659, 0.8652, 0.8391], ["O", 0.7824, 0.1087, 0.686], ["Al", 0.612, 0.7593, 0.8778], ["Al", 0.8542, 0.1966, 0.8209], ["O", 0.1888, 0.51, 0.7672], ["Al", 0.2075, 0.1711, 0.8741], ["O", 0.5146, 0.6486, 0.7683], ["O", 0.3888, 0.7075, 0.7321], ["Al", 0.3024, 0.0643, 0.708], ["O", 0.7106, 0.4687, 0.8563], ["Al", 0.9516, 0.2419, 0.6667], ["O", 0.3268, 0.1456, 0.964], ["Al", 0.6426, 0.0389, 0.8749], ["O", 0.9851, 0.498, 0.9652], ["Al", 0.6262, 0.9904, 0.7786], ["O", 0.0182, 0.9996, 0.9634], ["O", 0.1881, 0.3282, 0.8686], ["La", 0.0136, 0.5825, 0.7114], ["Al", 0.4834, 0.604, 0.7273], ["O", 0.0176, 0.9926, 0.6334], ["Al", 0.1777, 0.9507, 0.8256], ["O", 0.8062, 0.4796, 0.6845], ["Al", 0.2138, 0.4764, 0.8895], ["La", 0.1738, 0.3311, 0.7189], ["O", 0.5271, 0.5781, 0.8658], ["Al", 0.1625, 0.1203, 0.6545], ["O", 0.6862, 0.1371, 0.8029], ["O", 0.0237, 0.39, 0.6911], ["O", 0.921, 0.7005, 0.8948], ["O", 0.3655, 0.5105, 0.6886], ["Al", 0.7783, 0.5146, 0.8925], ["O", 0.314, 0.6553, 0.9642], ["O", 0.7227, 0.6493, 0.8092], ["O", 0.4666, 0.2109, 0.6998], ["Al", 0.362, 0.26, 0.7573], ["Al", 0.8341, 0.7966, 0.7192], ["O", 0.3355, 0.6752, 0.635], ["Al", 0.8439, 0.4977, 0.6478], ["O", 0.157, 0.8333, 0.9656], ["O", 0.8322, 0.1697, 0.635], ["O", 0.736, 0.9163, 0.7873], ["O", 0.6557, 0.0346, 0.9129], ["O", 0.2227, 0.969, 0.9155], ["Al", 0.8078, 0.0933, 0.7238], ["O", 0.8812, 0.9789, 0.7268], ["O", 0.9902, 0.4894, 0.6334], ["Al", 0.1677, 0.9931, 0.9497], ["O", 0.6338, 0.5052, 0.9148], ["Al", 0.6721, 0.9984, 0.9485], ["O", 0.3256, 0.1952, 0.6344], ["O", 0.3451, 0.6576, 0.8148], ["O", 0.6712, 0.8436, 0.9639], ["O", 0.4898, 0.8945, 0.6815], ["La", 0.4761, 0.1403, 0.921], ["Al", 0.6681, 0.6539, 0.9427], ["La", 0.0133, 0.0322, 0.7724], ["O", 0.2219, 0.1218, 0.7344], ["O", 0.5521, 0.135, 0.872], ["O", 0.1791, 0.3654, 0.634], ["O", 0.8153, 0.6698, 0.9634], ["Al", 0.4627, 0.8867, 0.7193], ["O", 0.2599, 0.1245, 0.8408], ["Al", 0.8864, 0.8428, 0.8905], ["O", 0.653, 0.6768, 0.7113], ["La", 0.562, 0.4231, 0.6817], ["O", 0.804, 0.1006, 0.8548], ["O", 0.4841, 0.5108, 0.6353], ["La", 0.9407, 0.6613, 0.7975], ["Al", 0.6933, 0.7377, 0.7801], ["O", 0.0221, 0.0235, 0.8792], ["O", 0.9322, 0.5175, 0.7613], ["O", 0.9926, 0.8962, 0.8242], ["Al", 0.8412, 0.352, 0.9466], ["O", 0.1262, 0.4688, 0.9219], ["O", 0.6307, 0.0089, 0.7392], ["Al", 0.3621, 0.6789, 0.7745], ["O", 0.5048, 0.5378, 0.9637], ["O", 0.1909, 0.3385, 0.9657], ["Al", 0.3338, 0.5168, 0.6512], ["O", 0.5193, 0.848, 0.8656], ["La", 0.1055, 0.6776, 0.9225], ["Al", 0.4716, 0.4511, 0.896], ["O", 0.4324, 0.1617, 0.7759], ["O", 0.9325, 0.239, 0.7489], ["O", 0.953, 0.773, 0.6968], ["O", 0.1906, 0.0043, 0.6775], ["O", 0.0806, 0.1891, 0.6773], ["O", 0.9665, 0.3773, 0.8096], ["O", 0.8477, 0.7576, 0.759], ["Al", 0.6148, 0.5389, 0.8369], ["O", 0.1842, 0.7496, 0.6797], ["O", 0.5191, 0.0021, 0.9641], ["O", 0.8224, 0.1751, 0.9626]]}, "structure_after_r2scan": {"lattice_angstrom": [[9.228, 5.328, 0.0], [-9.228, 5.328, 0.0], [0.0, 0.0, 45.807]], "sites_fractional": [["Si", 0.0005, 0.4976, 0.5978], ["Si", 0.1708, 0.8359, 0.5968], ["Si", 0.001, 0.9988, 0.5974], ["Si", 0.1682, 0.3375, 0.5979], ["Si", 0.3345, 0.6676, 0.5972], ["Si", 0.3318, 0.1718, 0.5993], ["Si", 0.5011, 0.5026, 0.5994], ["Si", 0.6687, 0.8388, 0.6007], ["Si", 0.4994, 1.0, 0.5983], ["Si", 0.6651, 0.3363, 0.5976], ["Si", 0.8445, 0.6712, 0.5996], ["Si", 0.8357, 0.1683, 0.5988], ["C", 0.1676, 0.6664, 0.5844], ["C", 0.336, 0.0052, 0.5849], ["C", 0.1662, 0.1692, 0.5845], ["C", 0.3361, 0.5029, 0.5842], ["C", 0.501, 0.8342, 0.5847], ["C", 0.499, 0.3356, 0.5849], ["C", 0.6723, 0.6705, 0.5877], ["C", 0.8343, 0.0011, 0.585], ["C", 0.6672, 0.1679, 0.5857], ["C", 0.8348, 0.5017, 0.5842], ["C", 0.0036, 0.8342, 0.5839], ["C", 0.0007, 0.333, 0.5843], ["Si", 0.1666, 0.6662, 0.5432], ["Si", 0.334, 0.0014, 0.5435], ["Si", 0.1665, 0.1672, 0.5434], ["Si", 0.3339, 0.5005, 0.5432], ["Si", 0.5003, 0.8333, 0.5435], ["Si", 0.4993, 0.3336, 0.5436], ["Si", 0.668, 0.6675, 0.5446], ["Si", 0.8333, 0.0001, 0.5437], ["Si", 0.6666, 0.1666, 0.5437], ["Si", 0.8335, 0.5006, 0.5433], ["Si", 0.0001, 0.8328, 0.5431], ["Si", 0.9999, 0.3327, 0.5433], ["C", 0.1667, 0.5, 0.5297], ["C", 0.3333, 0.8333, 0.5297], ["C", 0.1667, 1.0, 0.5297], ["C", 0.3333, 0.3333, 0.5297], ["C", 0.5, 0.6667, 0.5297], ["C", 0.5, 0.1667, 0.5297], ["C", 0.6667, 0.5, 0.5297], ["C", 0.8333, 0.8333, 0.5297], ["C", 0.6667, 1.0, 0.5297], ["C", 0.8333, 0.3333, 0.5297], ["C", 0.0, 0.6667, 0.5297], ["C", 0.0, 0.1667, 0.5297], ["Si", 0.1667, 0.5, 0.4883], ["Si", 0.3333, 0.8333, 0.4883], ["Si", 0.1667, 1.0, 0.4883], ["Si", 0.3333, 0.3333, 0.4883], ["Si", 0.5, 0.6667, 0.4883], ["Si", 0.5, 0.1667, 0.4883], ["Si", 0.6667, 0.5, 0.4883], ["Si", 0.8333, 0.8333, 0.4883], ["Si", 0.6667, 1.0, 0.4883], ["Si", 0.8333, 0.3333, 0.4883], ["Si", 0.0, 0.6667, 0.4883], ["Si", 0.0, 0.1667, 0.4883], ["C", 0.1667, 0.6667, 0.4746], ["C", 0.3333, 0.0, 0.4746], ["C", 0.1667, 0.1667, 0.4746], ["C", 0.3333, 0.5, 0.4746], ["C", 0.5, 0.8333, 0.4746], ["C", 0.5, 0.3333, 0.4746], ["C", 0.6667, 0.6667, 0.4746], ["C", 0.8333, 0.0, 0.4746], ["C", 0.6667, 0.1667, 0.4746], ["C", 0.8333, 0.5, 0.4746], ["C", 0.0, 0.8333, 0.4746], ["C", 0.0, 0.3333, 0.4746], ["Si", 0.1667, 0.6667, 0.4333], ["Si", 0.3333, 0.0, 0.4333], ["Si", 0.1667, 0.1667, 0.4333], ["Si", 0.3333, 0.5, 0.4333], ["Si", 0.5, 0.8333, 0.4333], ["Si", 0.5, 0.3333, 0.4333], ["Si", 0.6667, 0.6667, 0.4333], ["Si", 0.8333, 0.0, 0.4333], ["Si", 0.6667, 0.1667, 0.4333], ["Si", 0.8333, 0.5, 0.4333], ["Si", 0.0, 0.8333, 0.4333], ["Si", 0.0, 0.3333, 0.4333], ["C", 1.0, 0.5, 0.4197], ["C", 0.1667, 0.8333, 0.4197], ["C", 0.0, 0.0, 0.4197], ["C", 0.1667, 0.3333, 0.4197], ["C", 0.3333, 0.6667, 0.4197], ["C", 0.3333, 0.1667, 0.4197], ["C", 0.5, 0.5, 0.4197], ["C", 0.6667, 0.8333, 0.4197], ["C", 0.5, 1.0, 0.4197], ["C", 0.6667, 0.3333, 0.4197], ["C", 0.8333, 0.6667, 0.4197], ["C", 0.8333, 0.1667, 0.4197], ["Si", 1.0, 0.5, 0.3784], ["Si", 0.1667, 0.8333, 0.3784], ["Si", 0.0, 0.0, 0.3784], ["Si", 0.1667, 0.3333, 0.3784], ["Si", 0.3333, 0.6667, 0.3784], ["Si", 0.3333, 0.1667, 0.3784], ["Si", 0.5, 0.5, 0.3784], ["Si", 0.6667, 0.8333, 0.3784], ["Si", 0.5, 1.0, 0.3784], ["Si", 0.6667, 0.3333, 0.3784], ["Si", 0.8333, 0.6667, 0.3784], ["Si", 0.8333, 0.1667, 0.3784], ["C", 0.1667, 0.6667, 0.3646], ["C", 0.3333, 0.0, 0.3646], ["C", 0.1667, 0.1667, 0.3646], ["C", 0.3333, 0.5, 0.3646], ["C", 0.5, 0.8333, 0.3646], ["C", 0.5, 0.3333, 0.3646], ["C", 0.6667, 0.6667, 0.3646], ["C", 0.8333, 0.0, 0.3646], ["C", 0.6667, 0.1667, 0.3646], ["C", 0.8333, 0.5, 0.3646], ["C", 0.0, 0.8333, 0.3646], ["C", 0.0, 0.3333, 0.3646], ["H", 0.1667, 0.6667, 0.3413], ["H", 0.3333, 0.0, 0.3413], ["H", 0.1667, 0.1667, 0.3413], ["H", 0.3333, 0.5, 0.3413], ["H", 0.5, 0.8333, 0.3413], ["H", 0.5, 0.3333, 0.3413], ["H", 0.6667, 0.6667, 0.3413], ["H", 0.8333, 0.0, 0.3413], ["H", 0.6667, 0.1667, 0.3413], ["H", 0.8333, 0.5, 0.3413], ["H", 0.0, 0.8333, 0.3413], ["H", 0.0, 0.3333, 0.3413], ["Si", 0.996, 0.4987, 0.0006], ["Si", 0.1624, 0.8285, 0.0015], ["Si", 0.001, 0.9975, 0.9988], ["Si", 0.1684, 0.3298, 0.0004], ["Si", 0.329, 0.6631, 0.9994], ["Si", 0.3321, 0.1635, 0.9995], ["Si", 0.4979, 0.5029, 0.9993], ["Si", 0.6655, 0.8317, 0.0003], ["Si", 0.4991, 0.9972, 0.0001], ["Si", 0.6649, 0.3295, 0.9994], ["Si", 0.8282, 0.6634, 0.9989], ["Si", 0.8325, 0.1667, 0.0004], ["C", 0.164, 0.6635, 0.0138], ["C", 0.3325, 0.9973, 0.0136], ["C", 0.1661, 0.1631, 0.0138], ["C", 0.3322, 0.4994, 0.014], ["C", 0.497, 0.8299, 0.0133], ["C", 0.4987, 0.3332, 0.0118], ["C", 0.665, 0.6661, 0.0137], ["C", 0.8344, 0.0002, 0.0126], ["C", 0.6652, 0.1644, 0.0141], ["C", 0.8295, 0.498, 0.0136], ["C", 0.9956, 0.8294, 0.0136], ["C", 0.9996, 0.3321, 0.0131], ["Si", 0.1661, 0.6659, 0.0551], ["Si", 0.3334, 0.9997, 0.0549], ["Si", 0.1666, 0.1657, 0.0548], ["Si", 0.3336, 0.5002, 0.0549], ["Si", 0.4991, 0.8322, 0.0547], ["Si", 0.4997, 0.3334, 0.0542], ["Si", 0.6663, 0.6665, 0.0548], ["Si", 0.834, 0.0003, 0.0546], ["Si", 0.6664, 0.1663, 0.055], ["Si", 0.8324, 0.4998, 0.0548], ["Si", 0.9986, 0.8324, 0.0548], ["Si", 0.9997, 0.3329, 0.0548], ["C", 0.1667, 0.5, 0.0686], ["C", 0.3333, 0.8333, 0.0686], ["C", 0.1667, 1.0, 0.0686], ["C", 0.3333, 0.3333, 0.0686], ["C", 0.5, 0.6667, 0.0686], ["C", 0.5, 0.1667, 0.0686], ["C", 0.6667, 0.5, 0.0686], ["C", 0.8333, 0.8333, 0.0686], ["C", 0.6667, 1.0, 0.0686], ["C", 0.8333, 0.3333, 0.0686], ["C", 0.0, 0.6667, 0.0686], ["C", 0.0, 0.1667, 0.0686], ["Si", 0.1667, 0.5, 0.1099], ["Si", 0.3333, 0.8333, 0.1099], ["Si", 0.1667, 1.0, 0.1099], ["Si", 0.3333, 0.3333, 0.1099], ["Si", 0.5, 0.6667, 0.1099], ["Si", 0.5, 0.1667, 0.1099], ["Si", 0.6667, 0.5, 0.1099], ["Si", 0.8333, 0.8333, 0.1099], ["Si", 0.6667, 1.0, 0.1099], ["Si", 0.8333, 0.3333, 0.1099], ["Si", 0.0, 0.6667, 0.1099], ["Si", 0.0, 0.1667, 0.1099], ["C", 0.1667, 0.6667, 0.1237], ["C", 0.3333, 0.0, 0.1237], ["C", 0.1667, 0.1667, 0.1237], ["C", 0.3333, 0.5, 0.1237], ["C", 0.5, 0.8333, 0.1237], ["C", 0.5, 0.3333, 0.1237], ["C", 0.6667, 0.6667, 0.1237], ["C", 0.8333, 0.0, 0.1237], ["C", 0.6667, 0.1667, 0.1237], ["C", 0.8333, 0.5, 0.1237], ["C", 0.0, 0.8333, 0.1237], ["C", 0.0, 0.3333, 0.1237], ["Si", 0.1667, 0.6667, 0.1649], ["Si", 0.3333, 0.0, 0.1649], ["Si", 0.1667, 0.1667, 0.1649], ["Si", 0.3333, 0.5, 0.1649], ["Si", 0.5, 0.8333, 0.1649], ["Si", 0.5, 0.3333, 0.1649], ["Si", 0.6667, 0.6667, 0.1649], ["Si", 0.8333, 0.0, 0.1649], ["Si", 0.6667, 0.1667, 0.1649], ["Si", 0.8333, 0.5, 0.1649], ["Si", 0.0, 0.8333, 0.1649], ["Si", 0.0, 0.3333, 0.1649], ["C", 1.0, 0.5, 0.1785], ["C", 0.1667, 0.8333, 0.1785], ["C", 0.0, 0.0, 0.1785], ["C", 0.1667, 0.3333, 0.1785], ["C", 0.3333, 0.6667, 0.1785], ["C", 0.3333, 0.1667, 0.1785], ["C", 0.5, 0.5, 0.1785], ["C", 0.6667, 0.8333, 0.1785], ["C", 0.5, 1.0, 0.1785], ["C", 0.6667, 0.3333, 0.1785], ["C", 0.8333, 0.6667, 0.1785], ["C", 0.8333, 0.1667, 0.1785], ["Si", 1.0, 0.5, 0.2199], ["Si", 0.1667, 0.8333, 0.2199], ["Si", 0.0, 0.0, 0.2199], ["Si", 0.1667, 0.3333, 0.2199], ["Si", 0.3333, 0.6667, 0.2199], ["Si", 0.3333, 0.1667, 0.2199], ["Si", 0.5, 0.5, 0.2199], ["Si", 0.6667, 0.8333, 0.2199], ["Si", 0.5, 1.0, 0.2199], ["Si", 0.6667, 0.3333, 0.2199], ["Si", 0.8333, 0.6667, 0.2199], ["Si", 0.8333, 0.1667, 0.2199], ["C", 0.1667, 0.6667, 0.2336], ["C", 0.3333, 0.0, 0.2336], ["C", 0.1667, 0.1667, 0.2336], ["C", 0.3333, 0.5, 0.2336], ["C", 0.5, 0.8333, 0.2336], ["C", 0.5, 0.3333, 0.2336], ["C", 0.6667, 0.6667, 0.2336], ["C", 0.8333, 0.0, 0.2336], ["C", 0.6667, 0.1667, 0.2336], ["C", 0.8333, 0.5, 0.2336], ["C", 0.0, 0.8333, 0.2336], ["C", 0.0, 0.3333, 0.2336], ["H", 0.1667, 0.6667, 0.257], ["H", 0.3333, 0.0, 0.257], ["H", 0.1667, 0.1667, 0.257], ["H", 0.3333, 0.5, 0.257], ["H", 0.5, 0.8333, 0.257], ["H", 0.5, 0.3333, 0.257], ["H", 0.6667, 0.6667, 0.257], ["H", 0.8333, 0.0, 0.257], ["H", 0.6667, 0.1667, 0.257], ["H", 0.8333, 0.5, 0.257], ["H", 0.0, 0.8333, 0.257], ["H", 0.0, 0.3333, 0.257], ["O", 0.1856, 0.836, 0.6324], ["Al", 0.636, 0.9766, 0.6577], ["O", 0.1499, 0.8678, 0.7858], ["O", 0.4112, 0.8428, 0.778], ["O", 0.9658, 0.0982, 0.8162], ["O", 0.3615, 0.4967, 0.9113], ["O", 0.4104, 0.3788, 0.734], ["O", 0.6699, 0.3574, 0.6331], ["O", 0.3108, 0.9026, 0.729], ["O", 0.6978, 0.7441, 0.9113], ["O", 0.206, 0.2281, 0.7776], ["O", 0.4505, 0.3585, 0.8205], ["O", 0.7613, 0.795, 0.8594], ["Al", 0.3284, 0.722, 0.8441], ["La", 0.2219, 0.3587, 0.8171], ["Al", 0.9003, 0.9601, 0.8437], ["O", 0.8166, 0.3728, 0.9109], ["O", 0.6654, 0.8582, 0.6358], ["Al", 0.9781, 0.3641, 0.771], ["O", 0.2126, 0.593, 0.8694], ["O", 0.362, 0.2347, 0.8923], ["Al", 0.2723, 0.4875, 0.9451], ["O", 0.6737, 0.3179, 0.9635], ["O", 0.491, 0.9804, 0.6346], ["Al", 0.3239, 0.8122, 0.6545], ["Al", 0.3166, 0.9357, 0.7673], ["Al", 0.0557, 0.7991, 0.6642], ["La", 0.4941, 0.1719, 0.8278], ["O", 0.8814, 0.6688, 0.636], ["O", 0.2683, 0.8446, 0.837], ["O", 0.7688, 0.0835, 0.6859], ["Al", 0.5955, 0.7247, 0.8777], ["Al", 0.835, 0.1563, 0.8202], ["O", 0.1704, 0.4736, 0.7662], ["Al", 0.1904, 0.1353, 0.8746], ["O", 0.4967, 0.6107, 0.7663], ["O", 0.3698, 0.6717, 0.7307], ["Al", 0.2831, 0.0294, 0.7075], ["O", 0.7034, 0.4435, 0.8554], ["Al", 0.9381, 0.2198, 0.6673], ["O", 0.3256, 0.1413, 0.9635], ["Al", 0.6288, 0.0074, 0.875], ["O", 0.9797, 0.4918, 0.9647], ["Al", 0.6063, 0.9527, 0.7779], ["O", 0.0187, 0.9949, 0.9633], ["O", 0.1691, 0.2935, 0.8697], ["La", 0.0014, 0.5614, 0.7114], ["Al", 0.466, 0.5683, 0.7252], ["O", 0.0093, 0.9852, 0.6324], ["Al", 0.1608, 0.9136, 0.8252], ["O", 0.794, 0.4588, 0.684], ["Al", 0.1966, 0.4479, 0.889], ["La", 0.1582, 0.3029, 0.7195], ["O", 0.5104, 0.5445, 0.8649], ["Al", 0.1529, 0.1022, 0.6543], ["O", 0.6659, 0.098, 0.8026], ["O", 0.0083, 0.3659, 0.6921], ["O", 0.9082, 0.6682, 0.8962], ["O", 0.3547, 0.4837, 0.6882], ["Al", 0.7668, 0.4815, 0.8918], ["O", 0.3116, 0.6489, 0.9635], ["O", 0.7008, 0.6108, 0.8078], ["O", 0.4495, 0.1715, 0.6987], ["Al", 0.3437, 0.2241, 0.757], ["Al", 0.8165, 0.7632, 0.7183], ["O", 0.3315, 0.6636, 0.6347], ["Al", 0.838, 0.487, 0.6476], ["O", 0.1562, 0.8288, 0.9656], ["O", 0.8304, 0.1645, 0.6349], ["O", 0.716, 0.8782, 0.7862], ["O", 0.6444, 0.0096, 0.9128], ["O", 0.2193, 0.9561, 0.9153], ["Al", 0.7896, 0.0598, 0.7236], ["O", 0.862, 0.9447, 0.7259], ["O", 0.9857, 0.4831, 0.6332], ["Al", 0.1673, 0.9881, 0.9493], ["O", 0.6174, 0.4678, 0.9141], ["Al", 0.668, 0.9906, 0.9488], ["O", 0.3193, 0.1834, 0.6349], ["O", 0.3334, 0.6218, 0.8135], ["O", 0.6703, 0.8431, 0.9645], ["O", 0.4745, 0.8685, 0.6812], ["La", 0.4829, 0.1363, 0.9212], ["Al", 0.6589, 0.6167, 0.9414], ["La", 0.9953, 0.9941, 0.7716], ["O", 0.2034, 0.0872, 0.734], ["O", 0.5417, 0.1068, 0.8718], ["O", 0.1772, 0.3572, 0.6336], ["O", 0.8093, 0.6554, 0.9631], ["Al", 0.4431, 0.8521, 0.719], ["O", 0.237, 0.087, 0.8407], ["Al", 0.8693, 0.8083, 0.8908], ["O", 0.6372, 0.6415, 0.7098], ["La", 0.5444, 0.3844, 0.6801], ["O", 0.7864, 0.0608, 0.8542], ["O", 0.4816, 0.5018, 0.6351], ["La", 0.917, 0.6206, 0.7976], ["Al", 0.6739, 0.7005, 0.7786], ["O", 0.0042, 0.9874, 0.8792], ["O", 0.9165, 0.4828, 0.7609], ["O", 0.9749, 0.855, 0.8245], ["Al", 0.8362, 0.3403, 0.947], ["O", 0.1218, 0.4634, 0.9216], ["O", 0.6116, 0.9736, 0.7385], ["Al", 0.3455, 0.641, 0.7731], ["O", 0.4992, 0.525, 0.9633], ["O", 0.1846, 0.3321, 0.9655], ["Al", 0.33, 0.5039, 0.6511], ["O", 0.5052, 0.8156, 0.8656], ["La", 0.1111, 0.6758, 0.9235], ["Al", 0.4547, 0.4207, 0.8952], ["O", 0.4123, 0.123, 0.7752], ["O", 0.9144, 0.2014, 0.7489], ["O", 0.9422, 0.7478, 0.6965], ["O", 0.1728, 0.9804, 0.6769], ["O", 0.0706, 0.1711, 0.6769], ["O", 0.9483, 0.3372, 0.809], ["O", 0.829, 0.7218, 0.7578], ["Al", 0.5986, 0.5037, 0.8364], ["O", 0.1704, 0.7266, 0.6785], ["O", 0.5163, 0.9987, 0.9641], ["O", 0.8188, 0.1682, 0.9627]]}, "definitions": "The barrier for holes is the channel's valence edge less the insulator's, and that for electrons is the insulator's conduction edge less the channel's. By our own rule, the glass's valence edge passes over one filled level for every 20 anions, which in oxides usually puts it 0.2 to 0.7 eV under the highest, and with nitrogen can put it further. Its conduction edge passes over up to as many empty levels that are spread over fewer than ten atoms.", "run_times": ["r²SCAN and HSE06 on the channel's crystal (8 atoms): 8 s on 16 vCPUs (Intel Xeon).", "melt, quench and vibrations of the glass with PET-MAD, 6 runs (115 atoms): 1,783 to 2,730 s each on 4 vCPUs (AMD EPYC).", "r²SCAN relaxation of the glass in the DFT code, 6 runs (115 atoms): 101 to 402 s each on 16 vCPUs (AMD EPYC, Intel Xeon).", "levels of the glass in the DFT code, once with HSE06 and twice with dielectric-dependent PBE0, 6 runs (115 atoms): 206 to 384 s each on 16 vCPUs (AMD EPYC, Intel Xeon).", "melt and quench of the insulator on the channel with PET-MAD, 10 runs (290 atoms): 1,241 to 2,202 s each on 16 vCPUs (AMD EPYC).", "r²SCAN relaxation of the stack in the DFT code, 10 runs (386 atoms): 205 to 325 s each on 16 vCPUs (AMD EPYC, Intel Xeon)."]}